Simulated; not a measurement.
{"material": "amorphous SiO₂/largely crystalline HfO₂ with an oxide layer of 75% Zr and 25% Ca", "family": "dipole layers between amorphous silica and largely crystalline hafnia", "design": {"dopant": "Zr", "codopant": "Ca", "share": 25}, "added_cations_1e14_per_cm2": {"Ca": 1.81, "Zr": 5.44}, "method": "Learned potentials made this structure. NEP89 quenched the two films, and PET-MAD relaxed them, and then, with every mass set to 25 u, melted the middle of the stack at 5000 K, held it at 3200 K for 4.5 ps, cooled it to 1400 K in 9 ps and then to 100 K, and relaxed it. r²SCAN at 500 eV (PAW, Γ point, dipole correction) then relaxed it for up to 12 steps, towards 0.12 eV/Å. Atoms tagged 0 stayed where the potentials put them, and those tagged 2 moved as one body. The undoped stacks' and crystalline oxides' values were calculated beforehand in the DFT code, with the same PAW files. A threshold shift is the vacuum step of a blank, which is the same stack with a layer of HfO₂, less this stack's.", "check_against_measurements": "This method missed its check: for six elements, differences between mean shifts were 0.32 V off, where 0.25 was allowed and predicting no change gives 0.44. That supports a large change's direction, and not its size. The other quantities are unchecked. No measured shift was compared for Ca. No measured shift was compared for Zr.", "limits": "There is no silicon channel, gate metal or fixed charge, and the layer was put at the interface by hand. The potentials have no explicit long-range electrostatics. PET-MAD's energies favour large dipoles more than r²SCAN's do, so it probably exaggerates differences between layers. The slab's free faces can set its gap. The melt's height is fixed by an assumed volume for each oxide, which the added thickness mostly repeats.", "note": "This is one small glass. Its step scatters from glass to glass by 0.6 to 1.2 V, depending on the layer, so only the mean of many is a prediction. A state's shares are as the DFT code divides it among the atoms, and another division would give other shares.", "zero_of_the_shifts": "The blank only adds HfO₂ to HfO₂, which should shift nothing, yet its vacuum step lies 0.26 ± 0.05 V from that of the stack with no layer, for an unknown cause. So the zero of these shifts is unsure by about that much, and those from the blank were mostly more negative than the measured ones.", "threshold_shift_of_all_cells_V": {"mean": -0.308, "standard_error": 0.065, "cells": 126, "mean_from_the_stack_with_no_layer": -0.053}, "r2SCAN": {"vacuum_step_hafnia_less_silica_eV": -2.94, "slab_gap_eV": 2.797, "highest_filled_state_shares": {"O": 0.95, "Si": 0.03, "Hf": 0.0, "Ca": 0.01, "Zr": 0.0}, "lowest_empty_state_shares": {"O": 0.41, "Si": 0.0, "Hf": 0.59, "Ca": 0.0, "Zr": 0.0}, "threshold_shift_V": 1.518, "largest_force_left_eV_per_angstrom": 0.108, "dopants": {"Ca": {"effective_coordination_number": 5.15, "oxygen_bond_angstrom": 2.376, "share_of_its_oxygens_on_Si": 0.45, "share_of_its_oxygens_on_Hf": 0.55}, "Zr": {"effective_coordination_number": 4.99, "oxygen_bond_angstrom": 2.054, "share_of_its_oxygens_on_Si": 0.6, "share_of_its_oxygens_on_Hf": 0.5}}, "Si_O_Si_bridges": 37, "oxygens_on_one_Si": 22, "O_O_bonds": 0}, "structure_from_the_learned_potentials": {"cell_angstrom": [10.5, 10.5, 29.0], "elements": "O O Si O O O O O O Si Si O Si Si Si O O O Si O O O Si O O O Si Si O O Si O O O Si O Si O O Si O O O O O Si O Si O Si Si O O Si Si Si O O O O O Si O O O O Si Si O O O O Hf Hf O Hf O O Hf O Hf O O Hf Hf O Hf O Hf O O O O O O Hf O O O O O Hf O Hf O O Hf Hf O O Hf O O O O O O O O O Hf O O O O Hf O O Hf Hf Hf O O Hf O Hf Hf O O O O O Hf O Ca O O Zr O Zr O O O O O Zr O O O O Zr O Zr Ca O Zr", "tags": "1000010001111101010001000001111010010001110111011001110010010001001010101112121211112221212222111111221111212121222121221211221211112222222211221111111111111111111111", "positions_angstrom": [[5.278, 4.405, 10.229], [2.27, 1.735, 8.453], [4.449, 5.534, 6.255], [8.019, 7.15, 5.263], [8.524, 3.012, 6.487], [10.094, 4.966, 10.539], [5.318, 6.712, 5.515], [0.569, 9.319, 8.703], [6.514, 10.289, 7.753], [2.945, 0.777, 9.64], [8.916, 6.369, 14.865], [5.89, 8.696, 9.861], [0.544, 0.943, 11.571], [0.185, 2.876, 13.749], [6.81, 8.898, 8.571], [7.057, 1.308, 12.549], [5.598, 1.404, 5.89], [8.336, 9.037, 9.18], [6.651, 0.181, 6.155], [6.735, 7.722, 7.461], [9.37, 0.597, 7.906], [0.326, 2.813, 15.392], [8.494, 4.187, 7.6], [1.124, 5.967, 8.378], [9.398, 8.479, 6.954], [2.342, 7.92, 7.232], [1.857, 1.486, 6.865], [9.649, 3.459, 10.227], [2.82, 2.615, 16.23], [5.31, 6.954, 11.727], [4.9, 5.319, 15.572], [7.057, 4.287, 8.3], [6.63, 3.836, 12.881], [2.818, 5.676, 6.161], [5.484, 4.293, 8.645], [0.838, 4.206, 13.139], [4.62, 2.615, 6.388], [8.17, 0.663, 5.718], [8.886, 5.684, 7.184], [6.09, 8.315, 11.434], [9.375, 6.566, 13.35], [7.63, 8.367, 11.887], [1.88, 10.378, 6.633], [5.213, 9.412, 12.322], [0.099, 2.254, 10.699], [0.737, 6.02, 10.032], [4.791, 5.529, 7.851], [2.045, 5.216, 12.571], [4.297, 1.23, 10.424], [1.972, 9.331, 7.867], [1.638, 6.504, 6.912], [8.231, 3.151, 10.954], [10.035, 10.208, 11.618], [7.77, 2.791, 12.459], [9.27, 1.555, 6.583], [6.573, 7.714, 5.841], [0.14, 7.413, 10.612], [0.367, 1.914, 6.306], [4.869, 4.063, 5.656], [10.112, 6.773, 16.01], [4.868, 2.918, 7.989], [9.285, 6.987, 6.301], [3.149, 9.836, 8.859], [3.42, 4.316, 12.667], [9.59, 3.572, 8.628], [6.321, 9.27, 5.368], [1.335, 3.028, 16.647], [9.541, 9.507, 8.21], [1.952, 0.519, 10.902], [3.066, 2.214, 6.068], [1.996, 5.522, 10.933], [0.346, 6.641, 5.91], [4.939, 2.701, 19.823], [8.541, 3.002, 19.737], [8.364, 7.053, 18.07], [3.088, 0.756, 22.2], [2.32, 8.837, 15.544], [8.338, 9.848, 21.721], [4.832, 7.99, 19.95], [6.586, 7.443, 23.734], [10.239, 0.344, 18.28], [8.418, 4.146, 17.987], [4.382, 1.164, 14.009], [6.533, 0.564, 17.997], [10.087, 6.004, 22.211], [3.084, 4.629, 23.685], [8.341, 3.339, 23.308], [10.033, 9.072, 14.055], [4.839, 8.59, 23.305], [6.555, 6.762, 20.224], [1.339, 7.12, 21.919], [4.836, 1.874, 21.914], [4.838, 7.122, 21.916], [3.086, 9.88, 23.668], [9.055, 2.703, 13.486], [8.215, 7.925, 19.826], [9.969, 6.67, 20.059], [10.294, 4.084, 19.621], [8.388, 1.369, 18.436], [9.905, 9.235, 19.528], [10.086, 7.442, 23.734], [3.088, 6.003, 22.211], [6.472, 8.98, 18.988], [1.469, 2.803, 19.9], [1.162, 4.51, 17.336], [10.266, 1.48, 20.143], [6.587, 6.006, 22.208], [3.462, 9.037, 17.179], [10.092, 2.189, 23.728], [5.47, 2.492, 17.911], [8.338, 8.593, 23.306], [0.97, 2.032, 17.951], [8.343, 4.598, 21.728], [1.342, 1.873, 21.909], [1.333, 9.845, 21.721], [6.695, 3.548, 20.107], [6.59, 9.885, 23.677], [4.899, 8.368, 15.879], [4.843, 9.846, 21.722], [10.092, 4.632, 23.686], [1.318, 8.319, 19.681], [3.088, 2.186, 23.734], [3.067, 1.557, 20.183], [3.146, 3.927, 19.238], [4.833, 4.596, 21.729], [4.837, 3.339, 23.31], [7.718, 7.426, 15.212], [6.588, 4.632, 23.679], [2.928, 5.654, 18.215], [0.362, 8.687, 15.741], [7.212, 3.818, 16.383], [4.525, 0.213, 17.174], [8.336, 7.122, 21.917], [10.09, 0.754, 22.201], [6.588, 2.192, 23.73], [1.338, 8.589, 23.306], [6.588, 0.757, 22.203], [3.09, 7.44, 23.737], [10.087, 9.883, 23.676], [8.339, 1.873, 21.915], [3.192, 9.108, 19.46], [7.258, 9.725, 16.669], [1.34, 3.338, 23.307], [1.338, 4.594, 21.726], [3.802, 7.892, 13.854], [4.398, 7.312, 18.095], [6.138, 5.615, 16.655], [5.177, 5.013, 12.156], [6.15, 0.965, 20.005], [4.607, 1.876, 15.842], [0.818, 1.525, 13.099], [9.878, 10.338, 16.409], [6.909, 1.793, 16.0], [3.142, 6.567, 20.156], [2.104, 6.597, 13.351], [5.116, 0.873, 12.221], [1.31, 6.878, 18.252], [5.047, 6.013, 14.155], [3.509, 5.504, 16.341], [8.458, 4.845, 15.281], [9.606, 8.232, 12.137], [1.328, 9.47, 17.911], [9.959, 5.664, 18.173], [8.264, 0.182, 14.816], [5.298, 3.735, 15.393], [6.598, 7.822, 16.773]]}, "structure_after_r2SCAN": {"cell_angstrom": [10.5, 10.5, 29.0], "elements": "O O Si O O O O O O Si Si O Si Si Si O O O Si O O O Si O O O Si Si O O Si O O O Si O Si O O Si O O O O O Si O Si O Si Si O O Si Si Si O O O O O Si O O O O Si Si O O O O Hf Hf O Hf O O Hf O Hf O O Hf Hf O Hf O Hf O O O O O O Hf O O O O O Hf O Hf O O Hf Hf O O Hf O O O O O O O O O Hf O O O O Hf O O Hf Hf Hf O O Hf O Hf Hf O O O O O Hf O Ca O O Zr O Zr O O O O O Zr O O O O Zr O Zr Ca O Zr", "tags": "1000010001111101010001000001111010010001110111011001110010010001001010101112121211112221212222111111221111212121222121221211221211112222222211221111111111111111111111", "positions_angstrom": [[5.261, 4.366, 10.225], [2.27, 1.735, 8.453], [4.449, 5.534, 6.255], [8.019, 7.15, 5.263], [8.524, 3.012, 6.487], [10.064, 5.04, 10.513], [5.318, 6.712, 5.515], [0.569, 9.319, 8.703], [6.514, 10.289, 7.753], [2.964, 0.786, 9.6], [8.895, 6.505, 14.614], [5.84, 8.774, 9.818], [0.586, 1.017, 11.514], [0.147, 2.928, 13.637], [6.81, 8.898, 8.571], [7.062, 1.325, 12.455], [5.598, 1.404, 5.89], [8.341, 9.02, 9.194], [6.651, 0.181, 6.155], [6.735, 7.722, 7.461], [9.37, 0.597, 7.906], [0.237, 2.966, 15.274], [8.494, 4.187, 7.6], [1.124, 5.967, 8.378], [9.398, 8.479, 6.954], [2.342, 7.92, 7.232], [1.857, 1.486, 6.865], [9.678, 3.516, 10.212], [2.794, 2.876, 15.952], [5.265, 6.971, 11.549], [4.881, 5.519, 15.36], [7.057, 4.287, 8.3], [6.628, 3.872, 12.801], [2.818, 5.676, 6.161], [5.484, 4.293, 8.645], [0.794, 4.246, 13.017], [4.62, 2.615, 6.388], [8.17, 0.663, 5.718], [8.886, 5.684, 7.184], [6.03, 8.353, 11.371], [9.388, 6.663, 13.113], [7.558, 8.456, 11.844], [1.88, 10.378, 6.633], [5.14, 9.445, 12.247], [0.19, 2.366, 10.692], [0.75, 6.043, 10.0], [4.791, 5.529, 7.851], [2.029, 5.239, 12.51], [4.352, 1.272, 10.282], [1.972, 9.331, 7.867], [1.638, 6.504, 6.912], [8.249, 3.16, 10.884], [10.034, 10.319, 11.461], [7.747, 2.819, 12.365], [9.27, 1.555, 6.583], [6.573, 7.714, 5.841], [0.2, 7.465, 10.544], [0.367, 1.914, 6.306], [4.869, 4.063, 5.656], [10.065, 6.909, 15.781], [4.868, 2.918, 7.989], [9.285, 6.987, 6.301], [3.149, 9.836, 8.859], [3.406, 4.348, 12.662], [9.59, 3.572, 8.628], [6.321, 9.27, 5.368], [1.328, 3.266, 16.42], [9.541, 9.507, 8.21], [2.028, 0.573, 10.924], [3.066, 2.214, 6.068], [2.005, 5.506, 10.876], [0.346, 6.641, 5.91], [4.921, 2.984, 19.494], [8.489, 3.242, 19.426], [8.319, 7.314, 17.765], [3.05, 1.073, 21.878], [2.262, 9.028, 15.28], [8.3, 10.165, 21.399], [4.815, 8.272, 19.629], [6.548, 7.76, 23.412], [10.212, 0.604, 17.962], [8.379, 4.409, 17.71], [4.318, 1.286, 13.779], [6.517, 0.797, 17.681], [10.049, 6.321, 21.889], [3.046, 4.947, 23.363], [8.303, 3.656, 22.986], [10.0, 9.164, 13.845], [4.801, 8.908, 22.983], [6.522, 7.035, 19.912], [1.301, 7.437, 21.597], [4.798, 2.192, 21.592], [4.8, 7.439, 21.594], [3.048, 10.197, 23.346], [9.023, 2.708, 13.399], [8.184, 8.201, 19.503], [9.936, 6.932, 19.748], [10.247, 4.324, 19.339], [8.369, 1.642, 18.08], [9.861, 9.496, 19.207], [10.048, 7.759, 23.412], [3.05, 6.32, 21.889], [6.456, 9.265, 18.718], [1.44, 3.079, 19.598], [1.148, 4.748, 17.102], [10.214, 1.732, 19.843], [6.549, 6.323, 21.886], [3.443, 9.288, 16.87], [10.054, 2.506, 23.406], [5.474, 2.764, 17.604], [8.3, 8.911, 22.984], [0.988, 2.26, 17.705], [8.305, 4.915, 21.406], [1.304, 2.191, 21.587], [1.295, 10.163, 21.399], [6.656, 3.845, 19.811], [6.552, 10.203, 23.355], [4.863, 8.614, 15.587], [4.805, 10.164, 21.4], [10.054, 4.949, 23.364], [1.285, 8.593, 19.364], [3.05, 2.503, 23.412], [3.041, 1.83, 19.879], [3.122, 4.201, 18.959], [4.795, 4.913, 21.407], [4.799, 3.656, 22.988], [7.7, 7.577, 14.937], [6.55, 4.95, 23.357], [2.876, 5.926, 17.932], [0.318, 8.85, 15.529], [7.165, 3.981, 16.126], [4.514, 0.458, 16.897], [8.298, 7.44, 21.595], [10.052, 1.072, 21.879], [6.55, 2.509, 23.408], [1.3, 8.907, 22.984], [6.55, 1.074, 21.881], [3.052, 7.757, 23.415], [10.049, 10.201, 23.354], [8.301, 2.191, 21.593], [3.169, 9.37, 19.151], [7.223, 9.92, 16.379], [1.302, 3.656, 22.985], [1.3, 4.912, 21.404], [3.691, 8.022, 13.623], [4.38, 7.564, 17.794], [6.115, 5.805, 16.435], [5.15, 5.057, 12.096], [6.169, 1.263, 19.707], [4.562, 2.09, 15.55], [0.803, 1.554, 13.068], [9.824, 10.512, 16.131], [6.833, 1.963, 15.709], [3.095, 6.852, 19.848], [2.065, 6.627, 13.271], [5.125, 0.904, 12.056], [1.271, 7.17, 17.922], [5.068, 6.23, 13.964], [3.478, 5.735, 16.085], [8.408, 4.995, 15.017], [9.562, 8.341, 11.933], [1.309, 9.762, 17.633], [9.901, 5.903, 17.875], [8.231, 0.324, 14.496], [5.261, 3.945, 15.143], [6.567, 8.023, 16.458]]}, "run_times": ["melt and quench of 2 cells with the learned potential PET-MAD, 64 runs (166 atoms): 1,982 to 6,646 s each on 4 vCPUs (AMD EPYC, Intel Xeon).", "r²SCAN relaxation, 126 runs (166 atoms): 110 to 870 s each on 16 vCPUs (AMD EPYC, Intel Xeon).", "HSE06 single point, 4 runs (166 atoms): 451 to 991 s each on 16 vCPUs (AMD EPYC, Intel Xeon)."]}